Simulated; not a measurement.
{"material": "amorphous SiO₂/largely crystalline HfO₂ with an oxide layer of In", "family": "dipole layers between amorphous silica and largely crystalline hafnia", "design": {"dopant": "In", "codopant": null, "share": 50}, "added_cations_1e14_per_cm2": {"In": 7.26}, "method": "Learned potentials made this structure. NEP89 quenched the two films, and PET-MAD relaxed them, and then, with every mass set to 25 u, melted the middle of the stack at 5000 K, held it at 3200 K for 4.5 ps, cooled it to 1400 K in 9 ps and then to 100 K, and relaxed it. r²SCAN at 500 eV (PAW, Γ point, dipole correction) then relaxed it for up to 12 steps, towards 0.12 eV/Å. Atoms tagged 0 stayed where the potentials put them, and those tagged 2 moved as one body. The undoped stacks' and crystalline oxides' values were calculated beforehand in the DFT code, with the same PAW files. A threshold shift is the vacuum step of a blank, which is the same stack with a layer of HfO₂, less this stack's.", "check_against_measurements": "This method missed its check: for six elements, differences between mean shifts were 0.32 V off, where 0.25 was allowed and predicting no change gives 0.44. That supports a large change's direction, and not its size. The other quantities are unchecked. No measured shift was compared for In.", "limits": "There is no silicon channel, gate metal or fixed charge, and the layer was put at the interface by hand. The potentials have no explicit long-range electrostatics. PET-MAD's energies favour large dipoles more than r²SCAN's do, so it probably exaggerates differences between layers. The slab's free faces can set its gap. The melt's height is fixed by an assumed volume for each oxide, which the added thickness mostly repeats.", "note": "This is one small glass. Its step scatters from glass to glass by 0.6 to 1.2 V, depending on the layer, so only the mean of many is a prediction. A state's shares are as the DFT code divides it among the atoms, and another division would give other shares.", "zero_of_the_shifts": "The blank only adds HfO₂ to HfO₂, which should shift nothing, yet its vacuum step lies 0.26 ± 0.05 V from that of the stack with no layer, for an unknown cause. So the zero of these shifts is unsure by about that much, and those from the blank were mostly more negative than the measured ones. This layer's mean shift is negative from the blank and positive from the stack with no layer, so the calculation doesn't show which way it moves a threshold.", "threshold_shift_of_all_cells_V": {"mean": -0.026, "standard_error": 0.066, "cells": 124, "mean_from_the_stack_with_no_layer": 0.25}, "r2SCAN": {"vacuum_step_hafnia_less_silica_eV": -1.918, "slab_gap_eV": 2.774, "highest_filled_state_shares": {"Si": 0.0, "O": 0.95, "Hf": 0.02, "In": 0.03}, "lowest_empty_state_shares": {"Si": 0.02, "O": 0.55, "Hf": 0.07, "In": 0.35}, "threshold_shift_V": 0.134, "largest_force_left_eV_per_angstrom": 0.085, "dopants": {"In": {"effective_coordination_number": 4.89, "oxygen_bond_angstrom": 2.134, "share_of_its_oxygens_on_Si": 0.43, "share_of_its_oxygens_on_Hf": 0.68}}, "Si_O_Si_bridges": 41, "oxygens_on_one_Si": 14, "O_O_bonds": 0}, "structure_from_the_learned_potentials": {"cell_angstrom": [10.5, 10.5, 29.0], "elements": "Si Si Si O O Si O Si O O O O O Si O Si O Si O O O Si O O Si O O O O O Si Si Si O Si Si O Si O O O O Si O Si O O O O O Si Si O O O Si Si O O O Si O O Si O O O O O O O O O O Hf O Hf Hf Hf O O Hf O O O O O O Hf Hf O Hf Hf O O Hf Hf O O Hf Hf Hf O O O Hf O Hf O Hf Hf O O O O O Hf O O Hf O O O O O O O O O O Hf O O O O O Hf O O Hf O O O Hf In O O O O O O O O O O O O In In In In In In In", "tags": "01111111100001010101110111110010001100111110011111000000000100001001011121112222112112211221212212122121211122121112112211112121121122212122222111111111111111111111", "positions_angstrom": [[6.223, 4.49, 6.498], [6.163, 4.716, 9.47], [8.048, 2.678, 10.513], [9.724, 1.268, 13.35], [4.827, 2.169, 15.164], [1.159, 5.404, 11.009], [1.025, 4.572, 9.613], [0.839, 8.411, 12.921], [0.51, 4.623, 12.267], [4.187, 0.811, 5.847], [7.568, 8.087, 5.949], [6.368, 3.982, 8.026], [7.666, 4.291, 5.75], [8.707, 7.637, 13.895], [9.73, 7.758, 7.43], [3.761, 1.31, 11.831], [4.166, 2.169, 8.041], [8.471, 2.327, 13.449], [9.373, 4.705, 7.684], [7.228, 7.194, 13.361], [1.029, 9.494, 14.126], [4.043, 10.068, 14.41], [4.89, 8.663, 6.302], [2.228, 1.69, 11.58], [5.557, 2.746, 13.822], [6.997, 6.065, 9.963], [1.479, 7.112, 13.641], [6.757, 9.101, 10.485], [3.679, 10.112, 8.141], [10.27, 10.38, 7.158], [7.273, 10.289, 9.44], [9.988, 9.17, 8.172], [6.169, 7.696, 6.758], [6.127, 0.39, 8.323], [6.337, 7.593, 9.973], [3.783, 6.358, 10.291], [9.416, 6.224, 5.401], [9.2, 7.764, 5.895], [9.296, 3.168, 9.636], [2.758, 5.638, 11.321], [3.773, 8.409, 14.605], [1.517, 8.891, 11.497], [1.458, 8.102, 10.049], [8.571, 9.499, 8.849], [10.389, 3.931, 8.697], [4.961, 7.344, 10.831], [7.764, 1.094, 10.281], [6.653, 3.501, 10.413], [0.502, 6.843, 10.545], [9.287, 6.225, 14.502], [9.216, 4.729, 6.054], [3.746, 9.859, 6.521], [6.428, 7.874, 8.382], [5.076, 3.48, 5.892], [2.205, 9.547, 5.98], [0.645, 10.102, 5.824], [0.906, 2.618, 6.155], [0.977, 9.071, 8.792], [0.717, 1.18, 5.353], [4.584, 5.166, 9.517], [3.995, 2.358, 6.421], [5.842, 6.102, 6.46], [2.51, 2.918, 6.029], [4.596, 0.791, 8.804], [4.445, 0.885, 10.405], [0.59, 2.769, 7.775], [10.373, 3.712, 5.478], [2.821, 7.406, 9.477], [10.183, 8.895, 5.129], [6.086, 4.27, 14.052], [3.885, 0.052, 12.883], [6.94, 1.828, 13.664], [9.77, 4.694, 22.048], [5.647, 10.041, 14.812], [10.119, 2.569, 19.828], [2.538, 1.166, 18.025], [1.021, 0.559, 22.341], [6.27, 8.468, 23.438], [2.766, 3.221, 23.441], [6.27, 9.941, 22.049], [6.173, 5.472, 18.596], [1.011, 10.402, 18.313], [6.27, 1.969, 21.856], [4.495, 3.354, 19.898], [1.072, 0.952, 20.237], [4.518, 1.924, 23.814], [1.02, 1.929, 23.814], [4.712, 0.676, 20.172], [6.291, 2.211, 19.766], [9.77, 3.223, 23.441], [2.771, 9.944, 22.055], [9.683, 7.488, 19.77], [6.267, 3.22, 23.44], [0.562, 1.65, 15.827], [1.02, 7.177, 23.814], [9.773, 8.472, 23.442], [2.692, 7.74, 19.504], [2.77, 1.972, 21.855], [3.11, 6.021, 18.66], [4.52, 0.557, 22.34], [4.518, 5.806, 22.334], [9.585, 2.79, 16.599], [6.273, 7.218, 21.852], [5.872, 2.226, 17.849], [8.016, 1.925, 23.812], [1.948, 8.429, 15.874], [6.355, 9.657, 17.598], [2.917, 2.106, 19.74], [8.021, 7.174, 23.807], [1.019, 5.811, 22.338], [6.165, 9.498, 19.641], [1.016, 4.371, 23.867], [0.862, 6.247, 19.8], [8.041, 3.25, 19.795], [7.486, 0.581, 20.165], [4.518, 4.366, 23.862], [7.607, 5.104, 15.02], [9.938, 4.024, 18.387], [9.776, 1.974, 21.857], [2.771, 8.47, 23.44], [7.859, 4.144, 16.705], [4.635, 2.524, 12.507], [0.28, 9.383, 16.7], [7.965, 8.547, 19.334], [8.018, 4.367, 23.863], [4.53, 8.369, 19.854], [9.772, 9.944, 22.054], [8.914, 3.477, 14.512], [8.358, 5.989, 20.319], [6.269, 4.691, 22.048], [1.296, 5.072, 17.949], [1.598, 6.564, 16.388], [4.521, 7.172, 23.807], [2.769, 7.221, 21.854], [9.781, 7.223, 21.855], [6.703, 6.72, 16.029], [8.019, 5.806, 22.336], [0.772, 8.849, 19.626], [2.767, 4.694, 22.052], [8.02, 0.556, 22.341], [4.522, 9.614, 23.865], [8.018, 9.616, 23.866], [1.022, 9.62, 23.871], [8.036, 4.998, 18.631], [0.927, 2.562, 12.831], [3.015, 0.127, 15.499], [8.553, 3.019, 12.004], [1.457, 3.491, 19.649], [8.504, 8.752, 15.122], [8.347, 1.189, 15.975], [9.976, 1.39, 18.248], [2.066, 3.489, 14.261], [9.696, 8.258, 12.772], [2.846, 3.814, 17.258], [2.563, 8.831, 17.768], [9.168, 6.67, 17.911], [0.343, 4.356, 16.235], [0.927, 5.318, 14.504], [2.633, 2.201, 15.888], [9.897, 10.494, 15.106], [7.839, 8.163, 17.17], [5.81, 7.949, 14.631], [6.312, 0.935, 16.32], [4.54, 4.531, 18.115]]}, "structure_after_r2SCAN": {"cell_angstrom": [10.5, 10.5, 29.0], "elements": "Si Si Si O O Si O Si O O O O O Si O Si O Si O O O Si O O Si O O O O O Si Si Si O Si Si O Si O O O O Si O Si O O O O O Si Si O O O Si Si O O O Si O O Si O O O O O O O O O O Hf O Hf Hf Hf O O Hf O O O O O O Hf Hf O Hf Hf O O Hf Hf O O Hf Hf Hf O O O Hf O Hf O Hf Hf O O O O O Hf O O Hf O O O O O O O O O O Hf O O O O O Hf O O Hf O O O Hf In O O O O O O O O O O O O In In In In In In In", "tags": "01111111100001010101110111110010001100111110011111000000000100001001011121112222112112211221212212122121211122121112112211112121121122212122222111111111111111111111", "positions_angstrom": [[6.223, 4.49, 6.498], [6.187, 4.73, 9.458], [8.044, 2.685, 10.469], [9.856, 1.378, 13.206], [5.073, 2.337, 15.111], [1.213, 5.432, 11.023], [0.978, 4.582, 9.656], [1.123, 8.611, 12.838], [0.654, 4.71, 12.357], [4.187, 0.811, 5.847], [7.568, 8.087, 5.949], [6.368, 3.982, 8.026], [7.666, 4.291, 5.75], [9.011, 7.815, 13.79], [9.73, 7.758, 7.43], [3.938, 1.444, 11.843], [4.166, 2.169, 8.041], [8.662, 2.471, 13.351], [9.373, 4.705, 7.684], [7.542, 7.342, 13.236], [1.307, 9.732, 14.004], [4.339, 10.248, 14.381], [4.89, 8.663, 6.302], [2.399, 1.835, 11.754], [5.781, 2.922, 13.762], [7.025, 6.072, 9.968], [1.794, 7.366, 13.625], [6.777, 9.102, 10.491], [3.679, 10.112, 8.141], [10.27, 10.38, 7.158], [7.276, 10.297, 9.442], [9.988, 9.17, 8.172], [6.169, 7.696, 6.758], [6.127, 0.39, 8.323], [6.363, 7.599, 9.97], [3.823, 6.374, 10.24], [9.416, 6.224, 5.401], [9.2, 7.764, 5.895], [9.273, 3.12, 9.555], [2.818, 5.656, 11.282], [4.064, 8.587, 14.56], [1.775, 8.971, 11.385], [1.55, 8.12, 10.0], [8.571, 9.499, 8.849], [10.389, 3.931, 8.697], [4.982, 7.353, 10.822], [7.752, 1.093, 10.305], [6.644, 3.499, 10.384], [0.599, 6.896, 10.578], [9.6, 6.42, 14.411], [9.216, 4.729, 6.054], [3.746, 9.859, 6.521], [6.428, 7.874, 8.382], [5.076, 3.48, 5.892], [2.205, 9.547, 5.98], [0.645, 10.102, 5.824], [0.906, 2.618, 6.155], [0.977, 9.071, 8.792], [0.717, 1.18, 5.353], [4.618, 5.195, 9.463], [3.995, 2.358, 6.421], [5.842, 6.102, 6.46], [2.51, 2.918, 6.029], [4.596, 0.791, 8.804], [4.484, 0.952, 10.39], [0.59, 2.769, 7.775], [10.373, 3.712, 5.478], [2.87, 7.386, 9.38], [10.183, 8.895, 5.129], [6.331, 4.441, 13.973], [4.177, 0.174, 12.849], [7.157, 1.978, 13.73], [10.16, 5.029, 21.874], [5.942, 10.191, 14.767], [10.509, 2.859, 19.641], [2.913, 1.47, 17.86], [1.411, 0.894, 22.167], [6.66, 8.802, 23.264], [3.156, 3.555, 23.266], [6.66, 10.276, 21.875], [6.6, 5.825, 18.405], [1.428, 10.653, 18.201], [6.659, 2.303, 21.682], [4.911, 3.689, 19.733], [1.466, 1.262, 20.064], [4.908, 2.259, 23.639], [1.41, 2.264, 23.64], [5.096, 1.009, 20.008], [6.692, 2.517, 19.586], [10.16, 3.557, 23.267], [3.161, 10.279, 21.881], [10.061, 7.813, 19.612], [6.657, 3.554, 23.266], [0.878, 1.989, 15.34], [1.41, 7.512, 23.64], [10.163, 8.806, 23.268], [3.065, 8.029, 19.389], [3.16, 2.306, 21.681], [3.518, 6.312, 18.57], [4.909, 0.892, 22.166], [4.907, 6.14, 22.16], [9.939, 3.069, 16.414], [6.663, 7.552, 21.677], [6.288, 2.516, 17.676], [8.406, 2.259, 23.638], [2.245, 8.683, 15.748], [6.703, 9.905, 17.491], [3.321, 2.46, 19.557], [8.411, 7.509, 23.633], [1.409, 6.145, 22.164], [6.547, 9.781, 19.528], [1.406, 4.706, 23.693], [1.239, 6.552, 19.643], [8.44, 3.549, 19.617], [7.887, 0.893, 19.99], [4.908, 4.7, 23.688], [7.908, 5.306, 14.845], [10.331, 4.334, 18.238], [10.166, 2.308, 21.683], [3.16, 8.804, 23.266], [8.28, 4.424, 16.554], [4.892, 2.642, 12.444], [0.611, 9.709, 16.592], [8.331, 8.836, 19.232], [8.408, 4.701, 23.689], [4.885, 8.694, 19.731], [10.162, 10.278, 21.88], [9.187, 3.653, 14.352], [8.756, 6.295, 20.158], [6.659, 5.026, 21.874], [1.692, 5.353, 17.834], [1.942, 6.83, 16.339], [4.911, 7.507, 23.633], [3.158, 7.556, 21.68], [10.17, 7.558, 21.68], [6.992, 6.913, 15.869], [8.408, 6.141, 22.162], [1.155, 9.154, 19.557], [3.156, 5.028, 21.878], [8.409, 0.89, 22.167], [4.912, 9.949, 23.691], [8.408, 9.95, 23.692], [1.412, 9.954, 23.696], [8.455, 5.308, 18.473], [1.184, 2.669, 13.124], [3.28, 0.315, 15.431], [8.559, 3.147, 11.918], [1.825, 3.801, 19.548], [8.8, 8.944, 14.996], [8.708, 1.42, 15.934], [10.478, 1.729, 18.001], [2.588, 3.801, 14.186], [9.991, 8.439, 12.674], [3.246, 4.067, 17.225], [2.884, 9.118, 17.658], [9.536, 6.989, 17.753], [0.766, 4.568, 16.096], [1.338, 5.526, 14.376], [2.994, 2.468, 15.81], [10.153, 10.699, 14.976], [8.111, 8.374, 17.025], [6.088, 8.112, 14.452], [6.66, 1.151, 16.181], [4.957, 4.88, 17.963]]}, "run_times": ["melt and quench of 2 cells with the learned potential PET-MAD, 64 runs (164 atoms): 2,241 to 4,167 s each on 4 vCPUs (AMD EPYC, Intel Xeon).", "r²SCAN relaxation, 127 runs (164 atoms): 98 to 1,196 s each on 16 vCPUs (AMD EPYC, Intel Xeon).", "HSE06 single point, 4 runs (164 atoms): 420 to 508 s each on 16 vCPUs (AMD EPYC)."]}